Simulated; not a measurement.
{"conductor": "MoP (WC type)", "space_group": "P-6m2 (187)", "shape": "a free-standing wire along [2-1-10]", "atoms_in_the_bare_cut's_repeat": "Mo13P13", "nominal_diameter_nm_at_r²SCAN's_lattice": 1.21, "series": ["The wires of MoP (WC type) along [2-1-10]", "Conductors' bare wires of about 1.25 nm in diameter"], "about": "The ballistic conductance counts the channels that are open along the current, with the atoms at rest. It's the most that this perfect periodic structure could pass, with ideal contacts, and isn't a resistivity: a real line conducts far less once it's longer than a mean free path, and roughness can scatter its surface's states most.", "method": "Plane-wave PAW DFT in VASP, in r²SCAN, PBEsol and RPBE, at 450 eV, with the datasets P and Mo_pv, about 11 Å of vacuum and no dipole correction. The structure is r²SCAN's, and in PBEsol and RPBE it's scaled evenly to that method's own bulk volume, without being relaxed again. The self-consistent run, which gives the work function, has a Gaussian smearing of 0.06 eV, and k-points that span 60 Å or more. In its fixed potential we took the bands and their slopes at 60 k-points in r²SCAN, on a mesh that is 3 times as fine near the Fermi level. Our own script then continued each level linearly across its cell of that mesh, found the chemical potential at 300 K, and averaged the number of open channels over the electrons' energies. The bulk's values are calculated likewise, along the same direction. The nominal diameter and cross-section are those of a cylinder that holds the conductor's atoms at the bulk's mean volume for an atom. The excess energy is at 0 K, over as much of the bulk crystal as its atoms make. 1 fΩ m² is 10⁻¹⁵ Ω m², and one quantum is 77.5 µS.", "structure_found_by": "Of the round cuts of about this diameter through the crystal, we took the one that breaks the fewest bonds for its girth and keeps near the formula, by a count of bonds and not by DFT. It keeps r²SCAN's bulk lattice along its axis, in the shortest repeat. PBEsol relaxed all its atoms, both as cut and from a shaken start with no symmetry. The shaken one ended no lower, to within 8 meV, so r²SCAN then relaxed the other. Longer repeats and other packings weren't searched, so it needn't be the lowest form, and a real wire might reconstruct or break up. r²SCAN's relaxation has 0.1 eV of smearing, and k-points that span 40 Å or more. With those it also tried a start with parallel moments and one with mixed signs. The cell is 0.143 eV lower with moments, so it was relaxed again with them. r²SCAN's final run at that structure had a largest moment of 0.83 μB and a conductance along [2-1-10] of 0.388 per fΩ m². Another start ended in a different state, 0.8 meV lower, with a largest moment of 0.98 μB. We then relaxed the wire once more from that start, with k-points that span 150 Å and the final run's smearing, and with each stage taking the last one's density. On those k-points it ended 11 meV below the earlier structure, which wasn't relaxed again, and on the final run's it lay 12 meV below the first state. The results are all at this last structure, where the other methods start from its moments, and take a start from larger ones only if it ends over 3 meV lower. Another magnetic order may be lower still.", "tests": "Our sums gave free electrons' exact conductance within 1% in one, two and three dimensions, but they can miscount at a node or a small gap, usually upwards, unless the mesh there is very fine. Several metals' bulk conductances are within about 1% of those that a second code, our DFT code, gave by another method, and CoSi's and CuAl2's within 3%. A finer mesh moved most tested bulks' by at most about 1%. In six wires, of Cu, Ru, Mo, NiAl, CoSi and NbAs, a cutoff of 600 eV, 5 Å more vacuum or denser k-points in the self-consistent run moved r²SCAN's conductance by at most 1.3%, its excess energy by 0.2% and its work function by 0.09 eV (2%). Two other settings matter more. ", "lab_check": "The conductance hasn't been checked against measurements. The work functions missed our check, on 24 clean faces of ten elements, in films of 1.5 nm or more, against Derry, Kern and Worth's recommended values (as arXiv:1902.07811 quotes them). On average r²SCAN's were 0.28 eV (5.9%) off, PBEsol's 0.20 eV (4.2%) and RPBE's 0.41 eV (8.7%), mostly too low, where our mark was 5%. Their changes between faces were 38 to 43% off, against a mark of 35%, though about 89% had the right sign.", "doubts": ["Some of these results are doubtful; see the notes after them."], "results": {"r²SCAN": {"ballistic_conductance_along": {"[2-1-10]": {"in_quanta_of_2e2_over_h": 5.42, "per_area_of_the_cross_section_per_fOhm_m2": 0.362, "the_bulk's_per_fOhm_m2": 0.6, "over_the_bulk's": 0.604, "quanta_with_the_chemical_potential_shifted_by_eV": {"-0.2": 6.34, "-0.1": 5.78, "+0.1": 6.96, "+0.2": 7.45}, "percent_in_the_up_spin": 42, "conductivity_over_the_bulk's_if_all_states_had_one_lifetime": 0.289}}, "density_of_states_at_the_chemical_potential_per_eV_and_atom_of_the_conductor": 0.422, "the_bulk's_density_of_states": 0.369, "work_function_eV": 4.49, "excess_energy_eV_per_atom": 0.72, "excess_energy_per_nominal_surface_J_m2": 2.43, "moments_in_the_atoms'_spheres_muB": {"least": -0.04, "most": 1.02, "sum": 4.71}}, "PBEsol": {"lengths_scaled_by": 0.993, "ballistic_conductance_along": {"[2-1-10]": {"in_quanta_of_2e2_over_h": 8.38, "per_area_of_the_cross_section_per_fOhm_m2": 0.568, "the_bulk's_per_fOhm_m2": 0.628, "over_the_bulk's": 0.905, "quanta_with_the_chemical_potential_shifted_by_eV": {"-0.2": 7.15, "-0.1": 7.58, "+0.1": 6.91, "+0.2": 5.41}, "percent_in_the_up_spin": 49, "conductivity_over_the_bulk's_if_all_states_had_one_lifetime": 0.264}}, "density_of_states_at_the_chemical_potential_per_eV_and_atom_of_the_conductor": 1.04, "the_bulk's_density_of_states": 0.384, "work_function_eV": 4.52, "excess_energy_eV_per_atom": 0.771, "excess_energy_per_nominal_surface_J_m2": 2.64, "moments_in_the_atoms'_spheres_muB": {"least": -0.08, "most": 0.12, "sum": 0.36}, "another_state_of_the_spins": {"from": "larger starting moments", "the_cell's_energy_over_the_state_above_eV": 0.004, "moments_muB": {"least": -0.01, "most": 0.27, "sum": 0.63}}}, "RPBE": {"lengths_scaled_by": 1.0061, "ballistic_conductance_along": {"[2-1-10]": {"in_quanta_of_2e2_over_h": 7.07, "per_area_of_the_cross_section_per_fOhm_m2": 0.467, "the_bulk's_per_fOhm_m2": 0.604, "over_the_bulk's": 0.773, "quanta_with_the_chemical_potential_shifted_by_eV": {"-0.2": 7.13, "-0.1": 7.48, "+0.1": 6.38, "+0.2": 6.64}, "percent_in_the_up_spin": 46, "conductivity_over_the_bulk's_if_all_states_had_one_lifetime": 0.246}}, "density_of_states_at_the_chemical_potential_per_eV_and_atom_of_the_conductor": 0.973, "the_bulk's_density_of_states": 0.408, "work_function_eV": 4.36, "excess_energy_eV_per_atom": 0.624, "excess_energy_per_nominal_surface_J_m2": 2.08, "moments_in_the_atoms'_spheres_muB": {"least": -0.03, "most": 0.74, "sum": 2.93}}, "PBEsol+SOC": {"no_result": "It's magnetic in PBEsol, and we added spin–orbit coupling only where there are no moments."}}, "agreement_on_the_conductance_per_area": {"[2-1-10]": {"range_across_methods_as_percent_of_their_mean": 44, "it_is": "below the bulk's in every method"}}, "inside_the_wire": {"about": "In r²SCAN. The shares of the conductance along [2-1-10] weigh each state by its projections on the atoms' spheres, which favour d orbitals.", "a_bond_joins_atoms_of_the_ideal_cut_within_A": 2.94, "percent_of_the_bulk's_bonds_lost": 19, "mean_change_in_a_bond's_length_percent": -0.8, "widest_distance_across_between_nuclei_A": 11.5, "percent_of_atoms_that_lost_a_bond": 54, "percent_of_the_conductance_on_those": 57}, "structure_in_r²SCAN": {"repeat_A": [[3.2359, 0.0, 0.0]], "currents'_directions": {"[2-1-10]": [1.0, 0.0, 0.0]}, "atoms_A": [["P", 0.0, 6.443, 8.86], ["Mo", 0.0, 4.864, 10.747], ["Mo", 1.618, 4.848, 7.887], ["P", 1.618, 6.451, 11.637], ["Mo", 0.0, 8.034, 10.758], ["P", 0.0, 3.279, 8.89], ["Mo", 1.618, 8.021, 7.897], ["P", 1.618, 3.319, 11.664], ["P", 1.618, 6.481, 5.951], ["Mo", 1.618, 4.904, 13.515], ["Mo", 0.0, 1.663, 10.768], ["P", 0.0, 9.54, 8.86], ["Mo", 1.618, 1.714, 8.072], ["P", 1.618, 9.75, 11.75], ["P", 1.618, 3.136, 6.072], ["Mo", 1.618, 7.989, 13.366], ["Mo", 0.0, 4.817, 5.405], ["P", 0.0, 6.621, 14.42], ["Mo", 0.0, 8.191, 5.467], ["P", 0.0, 3.265, 14.45], ["P", 1.618, 9.868, 6.168], ["Mo", 1.618, 1.828, 13.419], ["Mo", 0.0, 11.113, 10.537], ["P", 0.0, 0.161, 8.86], ["Mo", 1.618, 11.116, 8.328], ["P", 1.618, 0.134, 11.815]], "their_moments_muB": [0.0, 0.05, -0.02, -0.02, 0.06, 0.0, 0.09, -0.02, -0.04, 0.23, 0.08, -0.03, 0.02, -0.03, -0.01, 0.5, 1.02, 0.0, 0.96, -0.04, -0.03, 0.78, 0.58, 0.0, 0.56, 0.02]}, "notes_on_the_results": {"doubts": ["It has moments in r²SCAN, unlike the bulk in these runs. r²SCAN tends to overestimate a metal's moments, so they may be too large or spurious.", "The methods differ by over half on the largest moment, which is part of their spread.", "In r²SCAN two starts ended in different states of the spins, and this is the lowest that we found.", "In PBEsol two starts ended in different states of the spins. "]}, "run_times": ["r²SCAN relaxation of a bulk crystal, in VASP, 2 runs (2 atoms): 23 to 80 s each on 16 vCPUs (AMD EPYC).", "r²SCAN bands of a bulk crystal, in VASP (2 atoms): 307 s on 16 vCPUs (AMD EPYC).", "PBEsol relaxation of a bulk crystal, in VASP, 2 runs (2 atoms): 12 to 25 s each on 16 vCPUs (AMD EPYC).", "PBEsol bands of a bulk crystal, in VASP (2 atoms): 85 s on 16 vCPUs (Intel Xeon).", "RPBE relaxation of a bulk crystal, in VASP, 2 runs (2 atoms): 9 to 28 s each on 16 vCPUs (AMD EPYC).", "RPBE bands of a bulk crystal, in VASP (2 atoms): 112 s on 16 vCPUs (AMD EPYC).", "PBEsol bands with spin–orbit coupling of a bulk crystal, in VASP (2 atoms): 344 s on 16 vCPUs (AMD EPYC).", "PBEsol relaxation of a wire, in VASP, 2 runs (26 atoms): 715 to 1,093 s each on 32 vCPUs (AMD EPYC).", "r²SCAN relaxation of a wire, in VASP, 2 runs (26 atoms): 695 to 1,133 s each on 32 vCPUs (AMD EPYC, Intel Xeon).", "r²SCAN single point of a wire, in VASP, 7 runs (26 atoms): 641 to 5,628 s each on 32 vCPUs (AMD EPYC, Intel Xeon).", "r²SCAN relaxation of a wire, in VASP, which ended unfinished (26 atoms): 1,513 s on 32 vCPUs (Intel Xeon).", "r²SCAN bands of a wire, in VASP (26 atoms): 3,955 s on 32 vCPUs (AMD EPYC).", "r²SCAN single point of a bulk crystal, in VASP (2 atoms): 185 s on 16 vCPUs (AMD EPYC).", "PBEsol bands of a wire, in VASP, 2 runs (26 atoms): 2,354 to 7,567 s each on 32 vCPUs (AMD EPYC, Intel Xeon).", "PBEsol single point of a wire, in VASP, 2 runs (26 atoms): 521 to 749 s each on 32 vCPUs (AMD EPYC).", "PBEsol single point of a bulk crystal, in VASP (2 atoms): 50 s on 16 vCPUs (AMD EPYC).", "RPBE bands of a wire, in VASP, 2 runs (26 atoms): 2,926 to 13,704 s each on 32 vCPUs (AMD EPYC, Intel Xeon).", "RPBE single point of a wire, in VASP, 2 runs (26 atoms): 368 to 389 s each on 32 vCPUs (AMD EPYC, Intel Xeon).", "RPBE single point of a bulk crystal, in VASP (2 atoms): 75 s on 16 vCPUs (AMD EPYC).", "r²SCAN relaxation and then bands of a wire, in VASP, 2 runs (26 atoms): 9,097 to 18,456 s each on 32 vCPUs (Intel Xeon)."]}